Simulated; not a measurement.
{"formula": "NbSbO4", "space_group": "Pnna", "property": "thermal expansion", "method": {"name": "harmonic phonons by finite displacements in r²SCAN", "program": "Our DFT code for the forces and phonopy 4.13 for the interpolation, with our own scripts for the force constants and sums", "known_error": "In our tests of r²SCAN, 11 of 136 crystals with a measured structure had an imaginary mode, and in 7 crystals whose lowest mode was at 20i to 73i cm⁻¹, VASP's lay within 9 cm⁻¹ of it."}, "notes": ["The values leave out spin–orbit coupling.", "The remaining notes are on the crystal's structure and ground state.", "The gap in r²SCAN is typically 20 to 30% too narrow, by our tests."], "caution": "Some of these results are doubtful; see the notes after them.", "structure": {"cell": {"a": 5.585, "b": 11.889, "c": 4.994}, "sites": [["Nb", "4d", 0.1358, 0.25, 0.25], ["Sb", "4c", 0.25, 0, 0.6929], ["O", "8e", 0.0792, 0.0949, 0.4175], ["O", "8e", 0.1537, 0.6991, 0.5078]], "relaxed_in": "r²SCAN", "starting_structure": "a calculated one from the Materials Project"}, "values": {"mean_linear_expansion_at_300_K_1e-6_per_K": null}, "ground_state": {"method": "r²SCAN", "program": "our DFT code", "energy_above_hull_meV_per_atom": 0, "magnetic_order": "none"}, "notes_on_the_results": {"notes": ["No expansion was calculated, since the quasi-harmonic approximation needs every phonon to be real.", "There are imaginary modes at 1 of the 10 wavevectors that were calculated. The lowest calculated mode is 39i cm⁻¹ at Γ. It has 48% of its kinetic energy on Sb and 47% on O. O moves furthest. So the crystal would distort at 0 K, unless zero-point motion prevents it. Heat can make such a structure stable, which harmonic phonons can't show."]}, "run_times": {"this_property": ["Our DFT code, r²SCAN single point (24 atoms, 64 k-points): 25 s on 4 vCPUs (AMD EPYC).", "Our DFT code, r²SCAN single point, 87 runs: from 14 s (24 atoms, 64 k-points) to 40 s (48 atoms, 32 k-points) on 16 vCPUs (AMD EPYC), summing to 42 min.", "Our DFT code, r²SCAN single point, 36 runs (96 atoms, 16 k-points): 31 s to 2.9 min each on 16 vCPUs, summing to 44 min.", "Our DFT code, r²SCAN DFPT permittivity and Born charges with their ground state (24 atoms, 24 k-points, further k-points of its own for the field's response): 28 s on 16 vCPUs (AMD EPYC).", "phonopy, phonon spectrum and thermal properties from given force constants (24 atoms): 12 s on 4 vCPUs (Intel Xeon).", "phonopy, phonon density of states from given force constants (24 atoms): 2 s on 4 vCPUs (Intel Xeon).", "Together these used 23 vCPU-hours."]}}